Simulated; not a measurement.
{"formula": "C6H4N2O6", "space_group": "P2_1/c", "property": "electric field gradients and quadrupole couplings", "method": {"name": "r²SCAN+rVV10", "program": "dft", "known_error": "In our tests on 74 crystals, 83 quadrupole couplings of various elements lay typically 10% from the measured ones, and within 25% four times in five, though small ones can be far off."}, "notes": ["The gradients are for atoms at rest. Vzz is the tensor's principal value of largest size. A coupling is the size of eQVzz/h, for the isotope's tabulated quadrupole moment Q (Stone, IAEA, INDC(NDS)-0833, 2021). A site's number counts its element's sites in the structure's order.", "Our tests had no ²H, and no ¹⁴N in a molecule. Where water or a CH₃, NH₃ or NH₄ group turns, a measured coupling is an average, and can be far smaller.", "The remaining notes are on the crystal's structure and ground state.", "In a crystal of molecules, the gap in r²SCAN+rVV10 was typically 35 to 45% narrower than by G₀W₀ in our tests."], "caution": "Some of these results are doubtful; see the notes after them.", "values": {"sites": {"C1": {"Vzz_1e21_V_per_m2": -3.41, "asymmetry": 0.54}, "C2": {"Vzz_1e21_V_per_m2": 1.16, "asymmetry": 0.52}, "C3": {"Vzz_1e21_V_per_m2": 2.77, "asymmetry": 0.31}, "C4": {"Vzz_1e21_V_per_m2": -3.4, "asymmetry": 0.58}, "C5": {"Vzz_1e21_V_per_m2": 3.84, "asymmetry": 0.28}, "C6": {"Vzz_1e21_V_per_m2": 2.79, "asymmetry": 0.31}, "H1": {"Vzz_1e21_V_per_m2": 3.03, "asymmetry": 0.13, "isotope": "2H", "quadrupole_coupling_size_MHz": 0.21, "highest_NQR_line_MHz": 0.164}, "H2": {"Vzz_1e21_V_per_m2": 2.83, "asymmetry": 0.08, "isotope": "2H", "quadrupole_coupling_size_MHz": 0.195, "highest_NQR_line_MHz": 0.151}, "H3": {"Vzz_1e21_V_per_m2": 2.76, "asymmetry": 0.02, "isotope": "2H", "quadrupole_coupling_size_MHz": 0.191, "highest_NQR_line_MHz": 0.144}, "H4": {"Vzz_1e21_V_per_m2": 3.15, "asymmetry": 0.12, "isotope": "2H", "quadrupole_coupling_size_MHz": 0.218, "highest_NQR_line_MHz": 0.17}, "O1": {"Vzz_1e21_V_per_m2": 13.7, "asymmetry": 0.42, "isotope": "17O", "quadrupole_coupling_size_MHz": 8.49, "highest_NQR_line_MHz": 2.47}, "O2": {"Vzz_1e21_V_per_m2": -19.8, "asymmetry": 0.99, "isotope": "17O", "quadrupole_coupling_size_MHz": 12.3, "highest_NQR_line_MHz": 3.25}, "O3": {"Vzz_1e21_V_per_m2": -21.7, "asymmetry": 0.71, "isotope": "17O", "quadrupole_coupling_size_MHz": 13.4, "highest_NQR_line_MHz": 3.72}, "O4": {"Vzz_1e21_V_per_m2": 13.8, "asymmetry": 0.4, "isotope": "17O", "quadrupole_coupling_size_MHz": 8.57, "highest_NQR_line_MHz": 2.49}, "O5": {"Vzz_1e21_V_per_m2": -20.2, "asymmetry": 0.93, "isotope": "17O", "quadrupole_coupling_size_MHz": 12.5, "highest_NQR_line_MHz": 3.34}, "O6": {"Vzz_1e21_V_per_m2": -21.8, "asymmetry": 0.72, "isotope": "17O", "quadrupole_coupling_size_MHz": 13.5, "highest_NQR_line_MHz": 3.73}, "N1": {"Vzz_1e21_V_per_m2": -2.05, "asymmetry": 0.49, "Vzz_axis": "at 56° to its shortest bond (to O)", "isotope": "14N", "quadrupole_coupling_size_MHz": 1.01, "highest_NQR_line_MHz": 0.881}, "N2": {"Vzz_1e21_V_per_m2": -2.05, "asymmetry": 0.48, "Vzz_axis": "at 57° to its shortest bond (to O)", "isotope": "14N", "quadrupole_coupling_size_MHz": 1.01, "highest_NQR_line_MHz": 0.883}}}, "structure": {"cell": {"a": 11.614, "b": 4.879, "c": 12.196, "beta": 89.78}, "sites": [["C", "4e", 0.1335, 0.1564, 0.4661], ["C", "4e", 0.1723, 0.2031, 0.0577], ["C", "4e", 0.1994, 0.569, 0.926], ["C", "4e", 0.2754, 0.2293, 0.6083], ["C", "4e", 0.3002, 0.6455, 0.9775], ["C", "4e", 0.3385, 0.5003, 0.0675], ["H", "4e", 0.024, 0.1279, 0.3535], ["H", "4e", 0.122, 0.0337, 0.0891], ["H", "4e", 0.35, 0.6842, 0.446], ["H", "4e", 0.3851, 0.1819, 0.2164], ["O", "4e", 0.0366, 0.2395, 0.4202], ["O", "4e", 0.0747, 0.6481, 0.7838], ["O", "4e", 0.2211, 0.5813, 0.3023], ["O", "4e", 0.3098, 0.1153, 0.1904], ["O", "4e", 0.4856, 0.0622, 0.6903], ["O", "4e", 0.4966, 0.7194, 0.5781], ["N", "4e", 0.1641, 0.722, 0.8324], ["N", "4e", 0.4458, 0.5802, 0.1144]], "relaxed_in": "r²SCAN+rVV10", "starting_structure": "a measured one from the Crystallography Open Database"}, "ground_state": {"method": "r²SCAN+rVV10", "program": "dft", "energy_above_hull_meV_per_atom": 518, "magnetic_order": "none"}, "notes_on_the_results": {"notes": ["By Löwdin's projections, N1's p orbital along the axis of Vzz holds 1.12 electrons, and the two across it 1.06 each on average; N2's p orbital along the axis of Vzz holds 1.12 electrons, and the two across it 1.07 each on average. These counts move charge from anions to cations, so they compare only between sites with like neighbours, and to about 0.03 electron. In our tests an imbalance of under 0.2 electron followed the gradient poorly.", "Where the asymmetry is near 1, Vzz's sign and axis say little.", "The remaining notes are on the crystal's structure and ground state.", "Its volume ends 7% smaller than in the measured structure from which it began. The calculation leaves out thermal and zero-point expansion."]}, "run_times": {"this_property": ["r²SCAN+rVV10 single point with electric field gradients (72 atoms, 72 k-points): 48 s on 16 vCPUs (Intel Xeon).", "r²SCAN+rVV10 single point (72 atoms, 72 k-points): 84 s on 16 vCPUs (Intel Xeon).", "Together these used 35 vCPU-minutes."]}}